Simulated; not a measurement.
{"formula": "AgGaS2", "space_group": "I-42d", "property": "elastic stiffness", "method": {"name": "r²SCAN, from the stresses under strains of about 1% with the atoms relaxed, at 0 K", "program": "dft", "known_error": "In our tests of r²SCAN on semiconductors and insulators without moments, the bulk modulus was typically 6% from the measured one (167 crystals), and the shear modulus 4%, mostly too high (57)."}, "notes": ["The constants are the independent ones, in Voigt's notation, with x along a and y in the plane of a and b.", "The first three moduli are a polycrystal's, as Hill's means of Reuss's and Voigt's bounds, and they give the sound speeds and the Debye temperature. The hydrostatic bulk modulus is a single crystal's, in the limit of zero pressure. The minimum conductivity is Cahill's estimate of what vibrations alone would carry in the same solid fully disordered, at high temperature, and isn't the crystal's.", "An elastically stable crystal can still have unstable vibrations.", "The remaining notes are on the crystal's structure and ground state.", "r²SCAN puts Cu's and Ag's filled d levels too high, so such a compound's gap is typically 0.6 to 1.1 eV too narrow, and can close."], "values": {"bulk_modulus_GPa": 68.4, "shear_modulus_GPa": 20.3, "young_modulus_GPa": 55.3, "poisson_ratio": 0.37, "elastically_stable": true, "elastic_constants_GPa": {"C11": 90.0, "C12": 60.2, "C13": 59.5, "C33": 79.4, "C44": 24.2, "C66": 33.0}, "density_g_per_cm3": 4.66, "hydrostatic_bulk_modulus_GPa": 68.2, "bulk_modulus_bounds_GPa": [68.2, 68.6], "shear_modulus_bounds_GPa": [18.9, 21.6], "universal_anisotropy_index": 0.73, "bulk_over_shear_modulus": 3.38, "young_moduli_along_x_y_z_GPa": [40.0, 40.0, 32.3], "linear_compressibilities_along_x_y_z_per_TPa": [4.11, 4.11, 6.44], "longitudinal_sound_speed_km_per_s": 4.52, "transverse_sound_speed_km_per_s": 2.08, "mean_sound_speed_km_per_s": 2.35, "debye_temperature_K": 251, "minimum_lattice_thermal_conductivity_W_per_m_K": 0.63}, "measured": ["The measured bulk modulus is 60 ± 8 GPa, by high-pressure x-ray diffraction (Werner et al., Physical Review B, 1981).", "The measured Debye temperature is 255 K (quoted by Toher et al., arXiv:1407.7789, 2014).", "The measured elastic constants are C₁₁ = 86.5 GPa, C₁₂ = 56 GPa, C₁₃ = 59.6 GPa, C₃₃ = 75.1 GPa, C₄₄ = 24.9 GPa and C₆₆ = 31.4 GPa, a mean of published values (quoted by Romero et al., arXiv:1102.0819, 2011).", "Crystals usually soften as they warm, so a modulus that is measured at room temperature tends to lie below the true one at 0 K.", "Measured: C11 87.9 GPa (tetragonal, single crystal, 298 K).", "Measured: C11 87.9 GPa (chalcopyrite, Brillouin scattering).", "Measured: C12 58.4 GPa (chalcopyrite, Brillouin scattering).", "Measured: C12 58.4 GPa (tetragonal, single crystal, 298 K).", "Measured: C13 59.2 GPa (chalcopyrite, Brillouin scattering).", "Measured: C13 59.2 GPa (tetragonal, single crystal, 298 K).", "Measured: C33 75.8 GPa (tetragonal, single crystal, 298 K).", "Measured: C33 75.8 GPa (chalcopyrite, Brillouin scattering).", "Measured: C44 24.1 GPa (tetragonal, single crystal, 298 K).", "Measured: C44 24.1 GPa (chalcopyrite, Brillouin scattering).", "Measured: C66 30.8 GPa (tetragonal, single crystal, 298 K).", "Measured: C66 30.8 GPa (chalcopyrite, Brillouin scattering).", "Measured: Debye temperature 255 K (single crystal).", "Measured: Poisson's ratio 0.37.", "Measured: Young's modulus 52 GPa.", "Measured: bulk modulus 66.8 GPa.", "Measured: bulk modulus 67 GPa (chalcopyrite).", "Measured: density 4.702 g/cm³ (298 K).", "Measured: density 4.72 g/cm³ (chalcopyrite, X-ray).", "Measured: shear modulus 19 GPa."], "structure": {"cell": {"a": 5.756, "c": 10.392}, "sites": [["Ag", "4a", 0, 0, 0], ["Ga", "4b", 0, 0, 0.5], ["S", "8d", 0.2893, 0.25, 0.125]], "relaxed_in": "r²SCAN", "starting_structure": "a calculated one from the Materials Project"}, "ground_state": {"method": "r²SCAN", "program": "dft", "energy_above_hull_meV_per_atom": 0, "magnetic_order": "none"}, "notes_on_the_results": {"notes": ["The remaining notes are on the crystal's structure and ground state.", "The crystal's relaxation began in space group Cc with 8 atoms in the primitive cell, and ended within 0.03 Å of the higher symmetry of space group I-42d."]}, "run_times": {"this_property": ["r²SCAN relaxation in a fixed cell for the elastic constants, 9 runs (8 atoms, 5×5×5 k-mesh): from 4 s (1 step) to 45 s (5 steps) on 16 vCPUs, summing to 3.1 min."]}}